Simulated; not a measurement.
{"formula": "YN", "space_group": "Fm-3m", "property": "vacancy", "of": {"defect": "Y vacancy", "charge": 0}, "method": {"name": "r²SCAN supercell, relaxed in a fixed cell", "program": "dft", "known_error": "In 25 pure metals the vacancy's energy was 0.3 eV from the measured one on average and up to 1.1 eV off, and five vacancies other than O's in compounds with a gap were 0.2 to 1.1 eV too low; no alloy or metallic compound was checked, and of magnetic compounds only two oxides, whose O vacancies were 0.3 and 0.9 eV too high."}, "notes": ["It is in a supercell of 60 atoms that repeats every 10.4 Å.", "In the compound the chemical potential of Y is at most its element's, and wherever it is lower, the vacancy costs less by as much.", "Only the neutral defect was calculated, though in a crystal with a gap a charged one may cost less."], "caution": "Some of these results are doubtful; see the notes after them.", "structure": {"cell": {"a": 4.896}, "sites": [["Y", "4a", 0, 0, 0], ["N", "4b", 0.5, 0.5, 0.5]], "relaxed_in": "r²SCAN", "starting_structure": "a measured one from the Crystallography Open Database"}, "values": {"formation_energy_with_its_atom_put_in_its_element_eV": 8.67, "the_same_with_no_atom_moved_eV": 10.79, "element_as": "hcp Y (space group P6_3/mmc, ferromagnetic in r²SCAN, unlike the real metal; the moments lower that metal by about 40 meV per Y atom)", "change_of_net_moment_muB": null}, "ground_state": {"method": "r²SCAN", "program": "dft", "energy_above_hull_meV_per_atom": 0, "magnetic_order": "none"}, "notes_on_the_results": {"notes": ["Relaxing moves the nearest atoms: 6 N by 0.21 Å outwards.", "It has no moment in this cell, where both spins share an odd number of electrons equally, though a lone vacancy would have at least one unpaired. A state with 2.3 μB lies 0.10 eV lower in this cell. It was set aside, since it lies higher once each has its estimated correction for band filling. That estimate is rough for such a vacancy, so its moment is unsure. The crystal's gap in r²SCAN is 0.58 eV, and the vacancy leaves 3.0 holes in the valence band or near it. Electrons or holes crowd the band of so small a cell, and an estimate of that, 0.78 eV, has been taken off the energy. Even so, the vacancy's energy can lie 0.5 eV from a lone one's.", "Many real oxides, nitrides and halides trap a hole on one or two anions beside a cation's vacancy, and a functional without exact exchange tends to spread it. So such a vacancy's empty levels may lie much deeper in the gap, and nothing here shows that it is a shallow acceptor.", "A learned potential (PET-OMat) gave DFT its first guess, and found no other low minimum by pushing the atoms around this vacancy. A further starting structure for DFT had a new bond between two of the vacancy's anions. That gave no clearly lower form. Also relaxed: the same site from a starting structure with bonded anions, 1.41 eV higher (its largest move is N's 2.67 Å, its shortest new contact is N–N at 1.27 Å and its highest filled level lies about 0.4 eV above the valence band).", "The remaining notes are on the crystal's structure and ground state.", "At its size, the gap in r²SCAN is typically 20 to 40% too narrow, by our tests, and can be under half the real one."]}, "run_times": {"this_property": ["The learned potential PET-OMat, relaxations of a supercell with a vacancy (59 atoms, 1 defect position): 33 s on 16 vCPUs (Intel Xeon).", "r²SCAN relaxation in a fixed cell, 5 runs (12 k-points): from 21 s (59 atoms, 4 steps) to 2.0 min (59 atoms, spin-polarised, 8 steps) on 16 vCPUs (AMD EPYC), summing to 4.7 min.", "r²SCAN single point, 6 runs (59 atoms): from 17 s (12 k-points) to 47 s (12 k-points, spin-polarised) on 16 vCPUs (AMD EPYC), summing to 3.5 min.", "r²SCAN single point, 2 runs (2 atoms): 4 s (1,440 k-points) and 5 s (360 k-points) on 4 vCPUs.", "Together these used 2.3 vCPU-hours.", "Its runs, timed or not, include those on the perfect crystal, but not any shared ones behind its element's energy."]}}